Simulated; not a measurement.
{"formula": "Mn2Co4Ga2C", "space_group": "I4/mmm", "property": "magnetic ground state among collinear orders", "method": {"name": "r²SCAN", "program": "dft", "known_error": "On metals of V to Ni other than oxides and halides in our tests, it told rightly whether a magnet has a net moment or is an antiferromagnet in 82 of 96, made strong magnets' net moments 14% too large on average, and gave moments to 13 of 22 that have no magnetic order. Its competing phases and elements may have used any of our builds. Put on one zero, their energies agreed within 0.13 meV per atom in nine of ten, but about one magnetic run in fifty ended in another state."}, "notes": ["The moments are spins alone, and a site's is that within a sphere whose radius is about 0.4 of its atom's shortest bond.", "The polarisation is averaged over about 0.1 eV.", "Moments that are too large can reverse the polarisation's sign, as they do in iron.", "r²SCAN puts the magnetic metals Cr, Fe and Co too low in energy beside many of their compounds, so one that has been made can seem unstable, most of all where that element is among its competing phases.", "In our tests r²SCAN made most magnetic metals' net moments too large, a few by over half. A weak moment can be several times too large, and even a large one may not be real."], "caution": "Some of these results are doubtful; see the notes after them.", "structure": {"cell": {"a": 5.575, "c": 6.509}, "sites": [["Mn", "4e", 0, 0, 0.2889], ["Co", "8h", 0.2439, 0.2439, 0], ["Ga", "4d", 0, 0.5, 0.25], ["C", "2a", 0, 0, 0]], "relaxed_in": "r²SCAN", "starting_structure": "a calculated one from the Alexandria database"}, "values": {"magnetic_order": "ferromagnetic", "kind_of_order_is_decided_in_this_method": true, "net_moment_μB_per_formula_unit": 10.01, "magnetisation_T": 1.15, "site_moments_μB": {"Mn": 2.64, "Co": 1.15, "Ga": -0.08, "C": -0.22}, "spin_polarisation_at_fermi_level_percent": 90, "list_of_orders": [{"order": "parallel spins", "energy_meV_per_magnetic_atom": 0}, {"order": "spins opposed in none of the Co–Mn pairs at 2.44 Å, all at 2.69 Å and none of the Co–Co pairs at 2.72 Å", "energy_meV_per_magnetic_atom": 116}, {"order": "spins opposed in none of the Co–Mn pairs at 2.44 Å, half at 2.69 Å and half of the Co–Co pairs at 2.72 Å", "energy_meV_per_magnetic_atom": 117}]}, "ground_state": {"method": "r²SCAN", "program": "dft", "energy_above_hull_meV_per_atom": 37}, "notes_on_the_results": {"notes": ["By their coarse meshes of k-points, the list's energies can be several meV off.", "This is the lowest state found from 26 collinear starts. The list's distances and energies, per Mn or Co atom, are from rougher runs with fewer k-points, on the structure relaxed from parallel spins. With the two compared states relaxed and with the full k-points, the best other state (spins opposed in none of the Co–Mn pairs at 2.44 Å, half at 2.69 Å and half of Co–Co at 2.72 Å) lies 83 meV per Mn or Co atom higher. The list leaves out further states, from +121 up.", "The best other state, which lay at +117 meV per Mn or Co atom in the rougher runs, has relaxed into a structure that differs from the ground state's by a strain of up to 2.9% and shifts of up to 0.13 Å. A start with parallel spins that is relaxed from there reaches no clearly lower form.", "The minority spin has a gap of 0.38 eV, with the Fermi level within 0.05 eV of its lower edge."]}}